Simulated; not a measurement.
{"film": "amorphous In–Ga–Zn oxide (In:Ga:Zn = 3:2:1)", "defect": "one added H", "method": "Plane-wave PAW DFT in VASP 6.6.1, with the potentials In_d, Ga_d_GW, Zn, O and H, at 450 eV, in a periodic amorphous cell of about 72 metal atoms, made self-consistent at the one k-point (¼, ¼, ¼). Each run begins with a rough one in PBEsol, which in a charged cell gives a BRMIX warning, as it starts from neutral atoms. Every run is a single point at a structure that r²SCAN relaxed in our DFT code, in a cell that a learned potential had quenched. A defect's structure is a minimum from a search about one site. It needn't be the lowest there, nor its charge the stable one. The cell has one defect for about 100 O, and a uniform background cancels any charge. Its O are matched to the perfect film's by the least movement, which also names any vacant site, and a distance from the defect is from the nearest of that site and its H. r²SCAN and LAK are meta-GGAs, and HSE06 is a screened hybrid. A shift is a core electron's binding energy, as XPS sees it, less its element's mean in the perfect cell. An initial-state shift has no hole, and is that of the depth of r²SCAN's 1s level, for the metals too. A shift with the hole comes from the cost in total energy of taking an electron from one atom's O 1s, In 3d, Ga 2p or Zn 2p shell and out of the cell, while the valence electrons relax, without spin, and the atoms and the other core electrons are held. That cost less the 1s level's depth is set against its mean over eight O, or two atoms of that metal, drawn at random from the perfect cell, and the difference is added to the initial-state shift. A defect's cell is aligned with the perfect one on the levels of the half of the atoms that lie furthest from the defect. The atoms described are any hydroxyl's O, the nearest metal to any H on metal and, where electrons are trapped, the nearby metal or pair of metals whose spheres gain most s electrons in r²SCAN. Beside an H, those must also match the metals that hold the electrons in our DFT code. If that leaves no O or no metal, the most changed one is added, which is that within 4 Å whose 1s level the defect moves most, up or down. In, Ga and Zn count as bonded to O within 2.65, 2.35 and 2.5 Å, and to H within 2.45, 2.2 and 2.25, and H to O within 1.3.", "film's_making": "The film is modelled by 8 cubic, periodic and stoichiometric cells of 174 atoms, with no surface and no hydrogen of their own. A learned potential cooled each from a melt, at 10 K/ps from 1,900 to 700 K, at no pressure. r²SCAN relaxed the cells to zero pressure, though a cube keeps a shear stress of about 1 GPa, and aged them: it put a vacancy (neutral, and +2) or a proton at each O, or a hydride beside each metal atom, relaxed, undid that and relaxed again, and kept any form that was over 0.04 eV lower with no O–O or metal–metal bond. A wider search can still find lower ones. A sputtered or ALD film isn't made so, and its structure may differ.", "known_errors": "An initial-state shift can have the wrong sign beside a defect: in our first 450 or so defects, r²SCAN's hole added 0.4 to 1.0 eV at a hydroxyl, and took 0.3 to 1.0 eV from a metal with trapped electrons, 0.2 ± 0.1 from a hydride's metal and 0.1 ± 0.2 from an O beside a vacancy. Beside a charged defect that was alone, with no free carriers, the shifts would be roughly 0.2 eV higher for each positive charge and lower for each negative one, which can be 100% of them, and that isn't added. The few drawn atoms leave the zero of the shifts with a hole unsure by about 0.04 eV, or 8% of a shift of 0.5 eV. In five defects' cells, a cutoff of 600 eV or four k-points moved r²SCAN's shifts by at most 0.01 eV, or 2% of their mean size. Between gases, such shifts were within about 5% of those of PySCF with all electrons, though each metal had only two or three gases. No larger cell was tried, and no second code has repeated a film.", "lab_check": "Against hydroxyls' measured O 1s shifts in eight crystalline hydroxides and oxyhydroxides, r²SCAN's were 14% (0.16 eV) off on average, mostly too small, which passes our bar of 25%. LAK's and HSE06's were 12% off. In amorphous InGaZnO₄, ZnGa₂O₄ and ZnAl₂O₄, seven separations of O 1s from a metal's line, less the same in that metal's own oxide, were 92% (0.23 eV) off in r²SCAN, which misses that bar, though the sources themselves scatter by 0.1 to 0.3 eV. The shifts of metal–metal bonds in GaSe and InSe had the right sign and were 33% too small, but are too few for a test. No shift at a vacancy or a hydride was checked.", "series": "XPS shifts: added H atoms in amorphous In–Ga–Zn oxide (In:Ga:Zn = 3:2:1)", "cell": {"name": "cell 1, site 154", "atoms_with_no_defect": "In36 Ga24 Zn12 O102", "side_Å": 13.07, "film's_density_g/cm³": 6.15}, "charge": "+1", "hydrogen_is": "a hydroxyl", "atoms_within_4_Å_of_the_defect_or_described_below,_by_their_numbers_in_this_cell,_xyz_in_Å": "H 174: 0.00 0.00 0.00; O 120: -0.13 0.95 0.16; O 140: 0.57 -1.75 0.20; Zn 61: 1.82 1.47 0.57; Ga 44: 0.84 -1.29 2.01; In 2: -1.98 1.50 -0.80; O 83: -1.81 -0.24 -2.00; In 30: -0.12 -1.40 -2.48; O 144: 1.94 0.17 2.12; Ga 59: -0.97 -2.79 0.24; O 101: 2.90 0.62 -0.74; Ga 56: -2.36 -0.68 2.14; O 84: -0.78 -1.57 2.78; O 100: -3.20 0.35 0.77; In 6: -0.45 2.43 2.32; O 154: 0.72 0.43 -3.33; O 146: -1.63 0.89 2.96; O 76: 1.97 -1.87 -2.35; O 136: -2.61 -2.30 0.94; O 111: -0.91 -3.13 -1.56; O 158: 1.22 3.09 1.42; O 102: -1.92 3.02 0.86; In 8: 2.70 0.21 -2.68; In 22: 2.35 -3.09 -0.68; O 164: -1.38 2.82 -2.43", "atoms": [{"line": "O 1s of atom 120", "is": "a hydroxyl's O", "neighbours_(and_how_many_O_each_metal_has)": "Zn at 2.05 Å (5 O), In at 2.16 Å (6 O), In at 2.63 Å (6 O); H at 0.975 Å", "from_the_defect_Å": 0.97, "in_the_perfect_film": "Zn at 2.05 Å (5 O), Ga at 2.09 Å (5 O), In at 2.23 Å (6 O), In at 2.26 Å (6 O)", "moved_from_there_Å": 0.56, "initial-state_shift_in_r²SCAN_eV": 0.52, "of_which_the_change_from_the_perfect_film_eV": 0.82, "shift_with_the_hole_eV": {"r²SCAN": 1.18, "LAK": 1.35, "HSE06": 1.16}}, {"line": "In 3d of atom 6", "is": "the most changed metal within 4 Å", "neighbours": "O at 2.01, 2.05, 2.10, 2.15, 2.40 and 2.63 Å; nearest metal Ga at 2.94 Å", "from_the_defect_Å": 3.39, "in_the_perfect_film": "O at 2.05, 2.09, 2.15, 2.15, 2.26 and 2.39 Å; nearest metal Zn at 2.93 Å", "moved_from_there_Å": 0.11, "initial-state_shift_in_r²SCAN_eV": 0.06, "of_which_the_change_from_the_perfect_film_eV": 0.39, "shift_with_the_hole_eV": {"r²SCAN": 0.15, "LAK": 0.16, "HSE06": 0.11}}], "other_atoms_within_4_Å": {"columns": "the atom (and its neighbours), its distance from the defect in Å, its initial-state shift in r²SCAN, and the change in that from the perfect film, in eV", "rows": ["O 140 (InGa2, was In2Ga2) 1.86 0.67 0.24", "Zn 61 (5 O) 2.40 -0.08 -0.01", "Ga 44 (4 O, was 5 O) 2.53 0.11 0.26", "In 2 (6 O) 2.61 -0.09 -0.10", "O 83 (In3) 2.71 -0.28 0.04", "In 30 (5 O, was 6 O) 2.85 0.07 0.17", "O 144 (InGaZn2) 2.88 0.37 0.45", "Ga 59 (4 O) 2.96 0.20 0.06", "O 101 (InGaZn) 3.06 0.03 -0.02", "Ga 56 (5 O) 3.26 0.02 0.16", "O 84 (InGa2) 3.28 0.40 0.25", "O 100 (In3Ga) 3.31 0.20 0.04", "O 154 (In3Ga) 3.43 0.37 0.06", "O 146 (InGa2) 3.49 0.05 0.30", "O 76 (In3Zn) 3.59 0.17 0.22", "O 136 (In2Ga2) 3.61 0.52 0.13", "O 111 (InGa2) 3.61 0.11 0.26", "O 158 (InGaZn) 3.61 0.22 0.20", "O 102 (In3Zn) 3.68 0.12 0.10", "In 8 (5 O) 3.81 0.11 0.08", "In 22 (5 O) 3.94 0.43 0.17", "O 164 (In3Ga) 3.97 0.40 -0.01"]}, "initial-state_shifts_in_r²SCAN_of_the_cell's_101_O_other_than_a_hydroxyl's": {"mean_change_from_the_perfect_film_of_the_14_within_4_Å_eV": 0.16, "greatest_eV": {"here": 1.13, "at_the_same_sites_in_the_perfect_film": 1.12}, "number_over_+0.8_eV": {"here": 2, "at_the_same_sites_in_the_perfect_film": 1}}, "rough_addition_to_the_shifts_beside_the_defect_if_it_were_alone,_with_no_background_or_free_carriers,_as_a_point_charge_in_the_film's_calculated_static_permittivity_eV": 0.18, "mean_seconds_for_one_hole_on_16_vCPUs,_with_the_last_two_starting_from_r²SCAN's_orbitals": {"the start in PBEsol": 213, "r²SCAN": 359, "LAK": 452, "HSE06": 2697}, "run_times": ["r²SCAN ground state, with core levels and field gradients, in VASP, 2 runs (174 to 175 atoms): 689 to 734 s each on 16 vCPUs (AMD EPYC).", "single points with a core hole in r²SCAN, then LAK, then HSE06, in VASP, 2 runs (175 atoms): 2,639 to 4,807 s each on 16 vCPUs (AMD EPYC).", "LAK ground state, with core levels and field gradients, in VASP (175 atoms): 748 s on 16 vCPUs (AMD EPYC).", "HSE06 ground state, with core levels and field gradients, in VASP (175 atoms): 3,473 s on 16 vCPUs (Intel Xeon)."]}